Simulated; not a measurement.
{"series": "Exchange of hydroxide, oxide or water for H₄SiO₄, to give Mo(VI) with 2 × silicate, at a net charge of q", "what_changes": "the net charge q, by protons", "about": "These values are gathered from the members' own records, and the series may have further members that aren't given here. A pair of members is compared in the methods that have both. The methods disagree on it if two put it in opposite orders, each by more than any stated margin, and it's otherwise too close to tell if one is within that margin. Signs are counted likewise. A percentage is null where the mean size is within the margin. Agreement between methods doesn't show that they're right.", "quantities": [{"quantity": "log₁₀ K of exchange, with 12 outer waters", "methods_and_checks": ["Single points in def2-TZVPD and SMD water, with any CCSD(T) in a local approximation (DLPNO) and near its basis limit, on B3LYP-D4's structures and vibrations of the lowest forms that a learned potential proposed, at 25 °C. Any CCSD(T) has ωB97M-V's outer waters. All methods share their arrangements, which scatter by about 6 kJ/mol a solute, so small differences between members may be chance. We found too few measured constants of this sort to check it. As a rough guide, this is the check of our binding constants. Against 553 binding constants that were measured, or follow from measured constants, ωB97M-V's values with 12 outer waters were 2.5 powers of ten off on average (50% of their mean size), with a mean error of +1.8.", {"for": ["q = −1"], "about": "The local approximation can err more for a metal's oxo ions than for other species. On seven such reactions it was within 0.04 eV of canonical CCSD(T) for four, and off by 1.0, 2.2 and 2.3 powers of ten for the rest, the last being for HMnO₄'s pKa with no outer waters, which it puts at −2.0 against the canonical −4.3 (about 50% off)."}], "members": [{"member": "q = 0", "note": "[MoO₂(H₃SiO₄)(OH)(H₂O)₂] + H₄SiO₄ ⇌ [MoO₂(H₃SiO₄)₂(H₂O)₂] + H₂O.", "ωB97M-V": -0.3, "PBE0-D3(BJ)": 1.1, "r²SCAN-D4": -0.6}, {"member": "q = −1", "note": "[MoO₃(H₃SiO₄)]⁻ + H₄SiO₄ ⇌ [MoO₂(H₃SiO₄)₂(OH)]⁻.", "ωB97M-V": -3.9, "PBE0-D3(BJ)": -6.4, "r²SCAN-D4": -4.7, "CCSD(T)": -5.0}, {"member": "q = −2", "note": "[MoO₃(H₂SiO₄)]²⁻ + H₄SiO₄ + H₂O ⇌ [MoO₃(H₃SiO₄)₂(H₂O)]²⁻.", "ωB97M-V": -1.2, "PBE0-D3(BJ)": -3.5, "r²SCAN-D4": -1.2}], "agreement": {"margin": 0.5, "all methods": {"on_each_member's_sign": {"agree": 2, "disagree": 1}, "on_each_pair's_order": {"agree": 3, "disagree": 0}}, "PBE0-D3(BJ) against ωB97M-V": {"on_each_member's_sign": {"agree": 2, "disagree": 0, "too_close_to_tell": 1}, "on_each_pair's_order": {"agree": 3, "disagree": 0}, "mean_difference": -1.13, "mean_absolute_difference_as_percent_of_the_mean_size": 114.8, "mean_absolute_difference_in_changes_between_members_as_percent_of_their_mean_size": 108.3}, "r²SCAN-D4 against ωB97M-V": {"on_each_member's_sign": {"agree": 2, "disagree": 0, "too_close_to_tell": 1}, "on_each_pair's_order": {"agree": 3, "disagree": 0}, "mean_difference": -0.367, "mean_absolute_difference_as_percent_of_the_mean_size": 20.4, "mean_absolute_difference_in_changes_between_members_as_percent_of_their_mean_size": 22.2}}}, {"quantity": "log₁₀ K of exchange, with no outer waters", "methods_and_checks": ["Single points in def2-TZVPD and SMD water, with any CCSD(T) in a local approximation (DLPNO) and near its basis limit, on B3LYP-D4's structures and vibrations of the lowest forms that a learned potential proposed, at 25 °C. Each species' form was chosen by ωB97M-V, allowing for outer waters, and so needn't be its lowest without them, or in another method. We found too few measured constants of this sort to check it. As a rough guide, this is the check of our binding constants. Against 553 binding constants that were measured, or follow from measured constants, ωB97M-V's values with no outer waters were 9.3 powers of ten off on average (185% of their mean size), with a mean error of +9.3.", {"for": ["q = −1"], "about": "The local approximation can err more for a metal's oxo ions than for other species. On seven such reactions it was within 0.04 eV of canonical CCSD(T) for four, and off by 1.0, 2.2 and 2.3 powers of ten for the rest, the last being for HMnO₄'s pKa with no outer waters, which it puts at −2.0 against the canonical −4.3 (about 50% off)."}], "members": [{"member": "q = 0", "note": "[MoO₂(H₃SiO₄)(OH)(H₂O)₂] + H₄SiO₄ ⇌ [MoO₂(H₃SiO₄)₂(H₂O)₂] + H₂O.", "ωB97M-V": -0.3, "PBE0-D3(BJ)": -0.1, "r²SCAN-D4": -0.6, "LC-ωPBE-D3(BJ)": 0.1}, {"member": "q = −1", "note": "[MoO₃(H₃SiO₄)]⁻ + H₄SiO₄ ⇌ [MoO₂(H₃SiO₄)₂(OH)]⁻.", "ωB97M-V": -6.1, "PBE0-D3(BJ)": -6.7, "r²SCAN-D4": -5.4, "LC-ωPBE-D3(BJ)": -5.9, "CCSD(T)": -7.2}, {"member": "q = −2", "note": "[MoO₃(H₂SiO₄)]²⁻ + H₄SiO₄ + H₂O ⇌ [MoO₃(H₃SiO₄)₂(H₂O)]²⁻.", "ωB97M-V": -2.4, "PBE0-D3(BJ)": -3.0, "r²SCAN-D4": -0.2, "LC-ωPBE-D3(BJ)": -2.9}], "agreement": {"margin": 0.5, "all methods": {"on_each_member's_sign": {"agree": 1, "disagree": 0, "too_close_to_tell": 2}, "on_each_pair's_order": {"agree": 2, "disagree": 0, "too_close_to_tell": 1}}, "PBE0-D3(BJ) against ωB97M-V": {"on_each_member's_sign": {"agree": 2, "disagree": 0, "too_close_to_tell": 1}, "on_each_pair's_order": {"agree": 3, "disagree": 0}, "mean_difference": -0.333, "mean_absolute_difference_as_percent_of_the_mean_size": 15.9, "mean_absolute_difference_in_changes_between_members_as_percent_of_their_mean_size": 13.8}, "r²SCAN-D4 against ωB97M-V": {"on_each_member's_sign": {"agree": 1, "disagree": 0, "too_close_to_tell": 2}, "on_each_pair's_order": {"agree": 2, "disagree": 0, "too_close_to_tell": 1}, "mean_difference": 0.867, "mean_absolute_difference_as_percent_of_the_mean_size": 36.4, "mean_absolute_difference_in_changes_between_members_as_percent_of_their_mean_size": 43.1}, "LC-ωPBE-D3(BJ) against ωB97M-V": {"on_each_member's_sign": {"agree": 2, "disagree": 0, "too_close_to_tell": 1}, "on_each_pair's_order": {"agree": 3, "disagree": 0}, "mean_difference": 0.0333, "mean_absolute_difference_as_percent_of_the_mean_size": 12.5, "mean_absolute_difference_in_changes_between_members_as_percent_of_their_mean_size": 15.5}}}, {"quantity": "the product's shortest bond from the centre to that ligand, in Å", "methods_and_checks": ["B3LYP-D4 in C-PCM water, with no outer waters. Each species' form was chosen by ωB97M-V, allowing for outer waters, and so needn't be its lowest without them, or in another method."], "members": [{"member": "q = 0", "note": "In [MoO₂(H₃SiO₄)₂(H₂O)₂].", "B3LYP-D4": 1.931}, {"member": "q = −1", "note": "In [MoO₂(H₃SiO₄)₂(OH)]⁻.", "B3LYP-D4": 1.975}, {"member": "q = −2", "note": "In [MoO₃(H₃SiO₄)₂(H₂O)]²⁻.", "B3LYP-D4": 2.096}]}]}